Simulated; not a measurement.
{"formula": "Ra4SrH10", "space_group": "R-3m", "property": "relaxed structure and formation energy", "method": {"name": "r²SCAN", "program": "dft", "known_error": "On compounds other than oxides and halides in our tests, it missed measured formation enthalpies by 0.06 eV per atom and volumes by 1.6% on average."}, "notes": ["A learned potential took the relaxation's first steps, and DFT finished it. No distortion of lower symmetry was looked for, except any that an order of spins or orbitals brings, so the crystal may be unstable against one.", "The values with spin–orbit coupling rest on a further run, with no atom moved. All the others leave it out.", "The hull is built from a list of measured and predicted phases of these elements, in the same method. Most of those were relaxed by a learned potential and then loosely by DFT, which in a few left the potential's cell as it was.", "The formation energy leaves out zero-point energy, which matters with so much hydrogen.", "A label such as Ra1 counts that element's sites, in the structure's order.", "The formation energy is relative to bcc Ra, fcc Sr (ferromagnetic in r²SCAN, unlike the real metal; the moments lower that metal by about 8 meV per Sr atom) and H₂ molecules.", "Our list of phases has no other structure of this formula, so none was compared.", "Nearly all the compounds of Ra from which the hull is built are copies of like elements' compounds, so a missing competing phase is likelier than usual.", "Radium has no stable isotope, so this crystal is radioactive.", "The gap in r²SCAN is typically 20 to 30% too narrow, by our tests."], "values": {"formation_energy_eV_per_atom": -0.512, "energy_above_hull_meV_per_atom": 49, "cohesive_energy_eV_per_atom": 2.58, "band_gap_eV": 1.47, "gap_is_direct": false, "least_direct_gap_eV": 2.2, "density_g_per_cm3": 5.02, "volume_Å3_per_atom": 22.09, "magnetic_order": "none", "formation_energy_with_spin_orbit_eV_per_atom": -0.514, "band_gap_with_spin_orbit_eV": 1.48, "least_direct_gap_with_spin_orbit_eV": 2.2, "dimensions_of_bonding": 3, "is_polar": false, "nearest_neighbours_Å": {"Sr–H": 2.51, "Ra–H": 2.8}, "neighbours": {"Ra1 and Ra2": "8 H at 2.80 to 2.85 Å [RaH₈ cube]", "Sr": "8 H (2 at 2.51 and 6 at 2.72 Å) [SrH₈ cube]", "H1": "1 Sr at 2.51 Å and 3 Ra at 2.81 Å", "H2, H3 and H5": "4 Ra at 2.80 to 2.85 Å", "H4": "3 Sr at 2.72 Å and 1 Ra at 2.80 Å"}, "lowest_mixture_of_other_formulas": [{"formula": "RaH2", "space_group": "Pnma", "share_of_atoms": 0.8, "formation_energy_eV_per_atom": -0.536, "structure_is_by_analogy": true}, {"formula": "SrH2", "space_group": "Pnma", "share_of_atoms": 0.2, "formation_energy_eV_per_atom": -0.661, "structure_is_from": "the Materials Project"}], "energy_above_that_mixture_meV_per_atom": 49}, "structure": {"cell": {"a": 4.546, "c": 55.536}, "sites": [["Ra", "6c", 0, 0, 0.2011], ["Ra", "6c", 0, 0, 0.3964], ["Sr", "3a", 0, 0, 0], ["H", "6c", 0, 0, 0.0452], ["H", "6c", 0, 0, 0.15], ["H", "6c", 0, 0, 0.2525], ["H", "6c", 0, 0, 0.346], ["H", "6c", 0, 0, 0.4478]], "relaxed_in": "r²SCAN", "before_relaxation": {"source": "a guess, made by putting other elements into another crystal's structure, with its cell estimated from like compounds, by learned potentials and a fit to DFT's volumes", "space_group": "R-3m", "cell": {"a": 4.484, "c": 54.984}, "sites": [["Ra", "6c", 0, 0, 0.201], ["Ra", "6c", 0, 0, 0.3972], ["Sr", "3a", 0, 0, 0], ["H", "6c", 0, 0, 0.0451], ["H", "6c", 0, 0, 0.1505], ["H", "6c", 0, 0, 0.2515], ["H", "6c", 0, 0, 0.3474], ["H", "6c", 0, 0, 0.4483]]}}, "notes_on_the_results": {"notes": ["Through its 8 H, Ra1 shares edges with 12 Ra. Through its 8 H, Ra2 shares edges with 9 Ra and 3 Sr. Through its 8 H, Sr shares edges with 6 Ra and 6 Sr.", "The relaxed crystal is itself among the listed phases, one built by analogy with a form of Ba₄SrH₁₀.", "No moments survive from a start with parallel spins.", "The band gap is indirect, from Γ to the zone-boundary point k = (0, 0.5, 1). The least direct gap lies at the zone-boundary point k = (0, 0.5, 1). Here k is in the reciprocal axes of the conventional cell."]}, "run_times": {"relaxation_and_ground_state": ["The learned potential PET-MAD, first guess at the structure, which DFT may not use (15 atoms): 10 s on 4 vCPUs (AMD EPYC).", "r²SCAN single point, 3 runs (15 atoms): from 11 s (25 k-points) to 36 s (25 k-points, spin-polarised) on 4 vCPUs (Intel Xeon), summing to 71 s.", "r²SCAN relaxation (15 atoms, 25 k-points, 6 steps): 46 s on 4 vCPUs (Intel Xeon).", "r²SCAN single point with band energies, 2 runs (15 atoms, 25 k-points): 19 s (bands at 20 k-points) and 25 s (bands at 35 k-points) on 4 vCPUs (Intel Xeon).", "r²SCAN+SOC single point with band energies (15 atoms, 25 k-points, bands at 9 k-points): 23 s on 16 vCPUs (Intel Xeon).", "Together these used 18 vCPU-minutes."]}}